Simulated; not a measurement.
{"formula": "CuO", "space_group": "I4/m", "property": "refractive index and optical absorption", "method": {"name": "r²SCAN by independent particles, moved to HSE06's gap, without excitons, local fields, phonons or spin–orbit coupling", "program": "dft", "known_error": "We have no test on magnets, and in our tests on 54 other crystals with direct gaps over 1.2 eV, it missed the refractive index measured below the gap by 3% on average."}, "notes": ["The onsets share the error of HSE06's gap. In our tests on nine magnetic oxides of copper, HSE06's gap was always wider than the measured one, by 1.4 eV on average.", "The remaining notes are on the crystal's structure and ground state.", "r²SCAN binds monovalent Cu in oxides too weakly against divalent Cu and the metal, by about 0.1 eV for each Cu atom in our test against measurement. So it makes Cu₂O unstable against CuO and Cu, though the real one is stable.", "r²SCAN can choose the wrong magnetic order, or give one to a crystal that really has none."], "caution": "Some of these results are doubtful; see the notes after them.", "structure": {"cell": {"a": 6.839, "c": 3.862}, "sites": [["Cu", "8h", 0.0994, 0.2873, 0], ["O", "8h", 0.1755, 0.6402, 0]], "relaxed_in": "r²SCAN", "starting_structure": "a calculated one from the Alexandria database"}, "values": {"refractive_index_at_long_wavelengths": 2.53, "electronic_permittivity": 6.38, "refractive_index_at_589_nm": 2.76, "refractive_index_at_589_nm_by_polarisation": {"across c": 2.45, "along c": 3.29}, "birefringence_at_long_wavelengths": 0.649, "birefringence_at_589_nm": 0.857, "abbe_number": 7.6, "onset_of_direct_absorption_at_1_per_μm_eV": 3.07, "onset_above_band_gap_eV": 0.31, "onset_of_direct_absorption_at_10_per_μm_eV": 3.17, "direct_absorption_at_589_nm_per_μm": 0, "efficiency_of_an_ideal_solar_cell_0.5_μm_thick_by_direct_absorption_percent": 3.3}, "measured": ["Measured on CuO (C2/c): electronic permittivity 6.45 (polycrystal, ellipsometry).", "Measured on CuO (C2/c): refractive index 2.63 (at 589 nm, 298 K).", "Measured on CuO (tenorite, C2/c): refractive index 2.63 (at 589 nm, single value given for biaxial crystal).", "Measured on CuO (tenorite, C2/c): refractive index 2.63 (at 589 nm).", "Measured on CuO (C2/c): refractive index 2.634 (at 589 nm).", "Measured on CuO (tenorite, C2/c): size of the birefringence 0.54 (single crystal)."], "ground_state": {"method": "r²SCAN", "program": "dft", "energy_above_hull_meV_per_atom": 86, "magnetic_order": "antiferromagnetic"}, "notes_on_the_results": {"notes": ["Every transition is moved up by 2.35 eV, which makes the least direct gap 3.07 eV, as in HSE06. The band gap in HSE06 is 2.76 eV, and without phonons nothing is absorbed between the two.", "The transition across r²SCAN's least direct gap is weak: its Kane energy 2|p|²/m is 0.03 eV, as a mean over polarisations (0.01 across c and 0.07 along c). No transition at that point up to 3.0 eV higher has a mean Kane energy of 1 eV. But absorption is strong just above that gap, so the transition across the least direct gap doesn't describe the edge.", "The polarisations' onsets lie close together: their spread, from where one reaches 1 per μm to where all do, is 0.03 eV.", "Up to 10 eV, the mean ε₂, smoothed, has peaks of 22 at 3.9 eV, 8.2 at 5.1 eV and 3.5 at 7.4 eV.", "Sunlight (AM1.5G) offers 3.4 mA/cm² above the band gap of 2.76 eV, of which a film 500 nm thick on a mirror, with no reflection at its front, absorbs 1.5 by direct transitions. With only the radiative loss of a perfect absorber with that gap, a film's efficiency would be 3.3%. With so indirect a gap a real film also absorbs with a phonon's help, as silicon does, and could be far more efficient. That is as uncertain as the absorption near the edge.", "The shift exceeds the gap that it corrects, so the strength of the absorption near the edge is uncertain. Where that absorption is strong, the index is uncertain too, even at long wavelengths. In a magnet one shift for all transitions is crude, and those within an ion's own shell, which colour many such crystals, are missing. Its magnetic order, with its orbitals, has less symmetry than the given structure, and so adds to any difference between polarisations. Domains, or warmth, would average that part out.", "The order of its spins splits polarisations that the given structure makes alike, so the spread of the onsets is unsure, and the birefringence may owe something to that order.", "The remaining notes are on the crystal's structure and ground state.", "The crystal lies 86 meV per atom above another structure of this formula, one from the Materials Project in space group C2/c. That structure was calculated in its measured magnetic order, which our search of orders doesn't reach.", "A non-collinear magnetic order, of which none was calculated, is likely to be lower.", "In its magnetic order, a distortion strains the crystal by up to 0.3% and shifts atoms by up to 0.02 Å, which is averaged out in the structure that is given.", "Without a U, the gap in r²SCAN of a compound with moments on an open d shell can be several times too narrow."]}, "run_times": {"this_property": ["HSE06 single point with band energies (16 atoms, 48 k-points, bands at 6 k-points, spin-polarised): 71 s on 16 vCPUs (AMD EPYC).", "r²SCAN single point with independent-particle optics, 2 runs (16 atoms, 245 k-points, spin-polarised): 48 s (1 k-point for the optics, 21 empty bands) and 19 min (43 empty bands) on 16 vCPUs (AMD EPYC).", "Together these used 5.6 vCPU-hours."]}}